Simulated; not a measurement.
{"formula": "InAl2As3", "space_group": "Cc", "property": "point defect", "of": {"defect": "As vacancy", "site": ["As", "4a", 0.1367, 0.0926, 0.3901]}, "method": {"name": "r²SCAN+rVV10 supercell at one k-point, searched from several starting structures in PBEsol, corrected for its size, and set against HSE06's band edges", "program": "VASP 6.6.1, with our DFT code for the band edges and the permittivity, and pydefect 0.10.1 for the correction", "known_error": "Seven anion vacancies' levels were 0.6 eV from measured ones on average; formation energies were 0.5 eV off for Schottky and Frenkel pairs, nearly all in halides, and a like calculation of neutral oxygen vacancies was 0.8 eV off."}, "notes": ["Charges from +3 to −3 were calculated, in a supercell of 48 atoms whose images lie 10.8 Å apart. There, at one mean-value k-point, away from Γ, VASP relaxed 21 defect structures with PBEsol, and then, with r²SCAN+rVV10, the best at each charge that the defect held. A relaxation stops, often at its first step in the second functional, once it is predicted to gain under 4 meV more in the first or 8 meV in the second, and that gain is counted. One that runs out of steps may have up to 50 meV left. The size correction (after Kumagai and Oba) uses a static permittivity of 11.4 to 11.6 by axis. Of three sites it is on the one that is lowest at a charge of +3, by 0.23 and 0.27 eV in PBEsol. Its other charges were started only there, and on another site its levels may differ.", "The remaining notes are on the crystal's structure and ground state.", "The gap in r²SCAN+rVV10 is typically 20 to 30% too narrow, by our tests."], "caution": "Some of these results are doubtful; see the notes after them.", "structure": {"cell": {"a": 7.094, "b": 12.304, "c": 7.09, "beta": 109.35}, "sites": [["In", "4a", 0, 0.0862, 0], ["Al", "4a", 0.0007, 0.2534, 0.5007], ["Al", "4a", 0.0006, 0.4172, 1], ["As", "4a", 0.1075, 0.4178, 0.3675], ["As", "4a", 0.1329, 0.2605, 0.8693], ["As", "4a", 0.1367, 0.0926, 0.3901]], "relaxed_in": "r²SCAN+rVV10", "starting_structure": "a calculated one from the Alexandria database"}, "values": {"host_band_gap_eV": 2.04, "stable_charges": [1, 0, -1, -2, -3], "transition_levels": [{"charges": "+1/0", "above_valence_band_eV": 0.96, "below_conduction_band_eV": 1.08}, {"charges": "0/-1", "above_valence_band_eV": 1.0, "below_conduction_band_eV": 1.04}, {"charges": "-1/-2", "above_valence_band_eV": 1.94, "below_conduction_band_eV": 0.1}, {"charges": "-2/-3", "above_valence_band_eV": 1.95, "below_conduction_band_eV": 0.08}], "formation_energy_with_fermi_level_at_valence_band_top_eV": {"+3": 1.91, "+2": 2.01, "+1": 1.73, "0": 2.69, "-1": 3.68, "-2": 5.62, "-3": 7.57}, "formation_energy_with_fermi_level_in_mid_gap_eV": 2.67, "growth_for_these_energies": {"favours_the_defect": "most", "chemical_potentials_from_elements_at_0_K_eV": {"As": -0.72}, "in_equilibrium_with": ["elemental In", "solid AlAs from the Materials Project"]}, "opposite_growth": {"chemical_potentials_from_elements_at_0_K_eV": {"As": 0.0}, "in_equilibrium_with": ["elemental As"], "adds_to_formation_energy_eV": 0.72}, "unpaired_electrons": {"+1": 0, "0": 1, "-1": 0, "-2": 1, "-3": 0}, "capture_of_a_carrier": {"charge_before": 0, "captures": "electron", "zero_phonon_line_eV": 1.04, "relaxation_energy_eV": 0.49, "mean_phonon_energy_meV": 16, "huang_rhys_factor": 30.2, "classical_barrier_to_nonradiative_capture_eV": 0.15, "emission_peak_if_radiative_eV": 0.55, "emission_width_at_300_K_eV": 0.38}}, "ground_state": {"method": "r²SCAN+rVV10", "program": "our DFT code", "energy_above_hull_meV_per_atom": 3, "magnetic_order": "none"}, "notes_on_the_results": {"notes": ["Aligned by the mean electrostatic potential, HSE06's valence-band top lies 0.20 eV below r²SCAN+rVV10's, and its conduction-band bottom 0.10 eV above r²SCAN+rVV10's, whose gap is 1.74 eV with the supercell's settings. Unless it is said below, a deep level stays put while those edges move, so its depth changes by that edge's shift.", "At a charge of +1, its 2 nearest Al (at first 2.44 Å away) move by 0.2 to 0.5 Å outwards, and its 2 nearest In (at first 2.62 Å away) move about 0.5 Å inwards. At a charge of 0, with one unpaired electron and 49% of the atoms' spin on one In and one Al, its 2 nearest Al (at first 2.44 Å away) move by under 0.05 Å on average, and its 2 nearest In (at first 2.62 Å away) move by 0.3 to 0.8 Å inwards. At a charge of −1, its 2 nearest Al (at first 2.44 Å away) move about 0.2 Å inwards, and its 2 nearest In (at first 2.62 Å away) move by 0.5 to 0.7 Å inwards. At a charge of −2, with one unpaired electron and 31% of the atoms' spin on one In, its 2 nearest Al (at first 2.44 Å away) move by 0.4 to 0.8 Å inwards, and its 2 nearest In (at first 2.62 Å away) move about 0.5 Å inwards. At a charge of −3, its 2 nearest Al (at first 2.44 Å away) move about 0.65 Å inwards, and its 2 nearest In (at first 2.62 Å away) move about 0.55 Å inwards.", "At a charge of +3 it or the atoms near it can rearrange, but the best such structure that was found misses being stable by 0.18 eV where it comes nearest: its 2 nearest Al (at first 2.44 Å away) move about 0.5 Å outwards, and its 2 nearest In (at first 2.62 Å away) move about 0.45 Å outwards.", "These energies put the crystal 3 meV per atom above its competing phases of other formulas, which is within the functional's error, so it is taken as level with them, which narrows the chemical potentials' range or fixes them.", "At a charge of 0 the defect can capture an electron from the conduction-band bottom, which frees 1.04 eV. The atoms then move, by 8.6 amu^½ Å in mass-weighted distance, and give 0.49 eV to phonons, so the emission peaks at 0.55 eV. Of that relaxation, 0.05 eV is the correction for the cell's size, mostly for the ions' polarisation beyond it. The motion and its forces are only those within the cell. By the forces that set off that motion, the phonons' mean energy is 16 meV, and so the Huang–Rhys factor is 30. That makes the band 0.21 eV wide at half its height in the cold, and 0.38 eV at 300 K. The two states' parabolas cross 0.15 eV up, which is the classical barrier to capture without light. Any error in HSE06's gap passes into these energies. Stiff modes rule the phonons' mean energy, so the Huang–Rhys factor is a lower bound. In our tests in GaN, this method's emission peaks were 0.15 to 0.9 eV too low.", "That near the conduction-band bottom, and at so high a charge, (−1/−2) and (−2/−3) may not lie in the gap at all, given the error of the correction for the cell's size.", "The size correction reaches 1.8 eV, so the energy at a charge of −3 is less sure. The level (−2/−3) lies inside r²SCAN's own conduction band, and would leave the gap if it moved with that edge to HSE06's. The charges 0 and −2 are stable by 0.02 eV at most, which is within this method's error, so they may not all be stable."]}, "run_times": {"this_property": ["Our DFT code, r²SCAN single point, 2 runs (12 atoms): 22 s (36 k-points) and 24 s (135 k-points) on 4 vCPUs.", "Our DFT code, r²SCAN single point with band energies, 3 runs (12 atoms): from 26 s (4×4×4 k-mesh, bands at 4 k-points) to 30 s (36 k-points, bands at 64 k-points) on 4 vCPUs (Intel Xeon), summing to 83 s.", "Our DFT code, HSE06 single point with band energies (12 atoms, 36 k-points, bands at 2 k-points): 85 s on 16 vCPUs (AMD EPYC).", "Our DFT code, r²SCAN DFPT Γ-point phonons, permittivity and Born charges with their ground state (12 atoms, 60 k-points, 6×6×6 k-mesh for the density and further k-points of its own for the field's response): 10 min on 4 vCPUs (Intel Xeon 6975P-C).", "pydefect, finite-size charge corrections, 26 runs: 2 to 3 s each on 4 vCPUs, summing to 59 s.", "Its runs, timed or not, include those on the perfect crystal, and any on an element, but not those behind its hull of competing phases."]}}